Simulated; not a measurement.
{"formula": "BeGeN2", "space_group": "I-42d", "property": "point defect", "of": {"defect": "Ge on N's site"}, "method": {"name": "r²SCAN supercell at one k-point, searched from several starting structures in PBEsol, corrected for its size, and set against HSE06's band edges", "program": "VASP 6.6.1, with our DFT code for the band edges and the permittivity, and pydefect 0.10.1 for the correction"}, "notes": ["Charges from +3 to −1 were calculated, in a supercell of 96 atoms whose images lie 9.8 Å apart. There, at one mean-value k-point, away from Γ, VASP relaxed 14 defect structures with PBEsol, and then, with r²SCAN, the best at each charge that the defect held. A relaxation stops, often at its first step in the second functional, once it is predicted to gain under 4 meV more in the first or 8 meV in the second, and that gain is counted. One that runs out of steps may have up to 50 meV left. The size correction (after Kumagai and Oba) uses a static permittivity of 8.9 to 9.5 by axis.", "The remaining notes are on the crystal's structure and ground state.", "The gap in r²SCAN is typically 20 to 30% too narrow, by our tests."], "caution": "Some of these results are doubtful; see the notes after them.", "values": {"host_band_gap_eV": 4.46, "stable_charges": [3, 2, 1, 0, -1], "transition_levels": [{"charges": "+3/+2", "above_valence_band_eV": 0.88, "below_conduction_band_eV": 3.58}, {"charges": "+2/+1", "above_valence_band_eV": 1.18, "below_conduction_band_eV": 3.28}, {"charges": "+1/0", "above_valence_band_eV": 1.95, "below_conduction_band_eV": 2.51}, {"charges": "0/-1", "above_valence_band_eV": 2.99, "below_conduction_band_eV": 1.47}], "formation_energy_with_fermi_level_at_valence_band_top_eV": {"+3": 2.73, "+2": 3.6, "+1": 4.78, "0": 6.73, "-1": 9.72}, "formation_energy_with_fermi_level_in_mid_gap_eV": 6.73, "growth_for_these_energies": {"chemical_potentials_from_elements_at_0_K_eV": {"Ge": 0.0, "N": -0.76}, "in_equilibrium_with": ["elemental Ge", "solid Be₃N₂ from the Materials Project"]}, "unpaired_electrons": {"+3": 0, "+2": 1, "+1": 0, "0": 1, "-1": 0}, "capture_of_a_carrier": {"charge_before": -1, "captures": "hole", "zero_phonon_line_eV": 2.99, "relaxation_energy_eV": 0.59, "mean_phonon_energy_meV": 92, "huang_rhys_factor": 6.3, "classical_barrier_to_nonradiative_capture_eV": 2.46, "emission_peak_if_radiative_eV": 2.4, "emission_width_at_300_K_eV": 0.56}}, "structure": {"cell": {"a": 4.177, "c": 8.429}, "sites": [["Be", "4a", 0, 0, 0], ["Ge", "4b", 0, 0, 0.5], ["N", "8d", 0.2321, 0.25, 0.125]], "relaxed_in": "r²SCAN", "starting_structure": "a calculated one from the Alexandria database"}, "ground_state": {"method": "r²SCAN", "program": "our DFT code", "energy_above_hull_meV_per_atom": 0, "magnetic_order": "none"}, "notes_on_the_results": {"notes": ["Aligned by the mean electrostatic potential, HSE06's valence-band top lies 0.60 eV below r²SCAN's, and its conduction-band bottom 0.07 eV above r²SCAN's, whose gap is 3.79 eV with the supercell's settings. Unless it is said below, a deep level stays put while those edges move, so its depth changes by that edge's shift.", "At a charge of −1, it has 2 Be at 2.00 Å and 2 Ge at 2.16 Å, where N had 2 Be at 1.77 Å and 2 Ge at 1.86 Å. At a charge of 0, with one unpaired electron and 44% of the atoms' spin on one Ge, it has 2 Be at 2.08 Å and 2 Ge at 2.19 Å, where N had 2 Be at 1.77 Å and 2 Ge at 1.86 Å. At a charge of +1, it has 2 Be at 2.15 to 2.19 Å and 2 Ge at 2.21 Å, where N had 2 Be at 1.77 Å and 2 Ge at 1.86 Å. At a charge of +2, with one unpaired electron and 38% of the atoms' spin on one Ge, it has 2 Be at 2.23 Å and 2 Ge at 2.25 Å, where N had 2 Be at 1.77 Å and 2 Ge at 1.86 Å. At a charge of +3, it has 2 N at 2.05 to 2.25 Å, 2 Be at 2.24 Å and 1 Ge at 2.24 Å, where N had 2 Be at 1.77 Å and 2 Ge at 1.86 Å (of which 1 Ge is now 2.52 Å away), and lies 0.6 Å off the site.", "By these energies the crystal can't form from N₂ at 1000 K and 1 bar (−1.03 eV for N), so the growth that needs the least of that gas is taken, whether or not it is the best.", "At a charge of −1 the defect can capture a hole from the valence-band top, which frees 2.99 eV. The atoms then move, by 1.0 amu^½ Å in mass-weighted distance, and give 0.59 eV to phonons, so the emission peaks at 2.40 eV. Of that relaxation, 0.19 eV is the correction for the cell's size, mostly for the ions' polarisation beyond it. The motion and its forces are only those within the cell. By the forces that set off that motion, the phonons' mean energy is 92 meV, and so the Huang–Rhys factor is 6.3. That makes the band 0.55 eV wide at half its height in the cold, and 0.56 eV at 300 K. The two states' parabolas cross 2.5 eV up, which is the classical barrier to capture without light. Any error in HSE06's gap passes into these energies. Stiff modes rule the phonons' mean energy, so the Huang–Rhys factor is a lower bound. In our tests in GaN, this method's emission peaks were 0.15 to 0.9 eV too low.", "The supercell's shape and volume were held, and the strain around this Ge reaches its images, so the formation energies may be too high or too low.", "The size correction reaches 2.1 eV, so the energy at a charge of +3 is less sure. Only the nearest neighbours are listed, so longer bonds may be left out. HSE06 often makes so wide a gap too narrow, by a few tenths of an eV or, in the widest, by over 2 eV, so levels may lie further from one edge or both than is given, and one just inside the true gap may be missed. The edges' error also passes into the formation energies of charged states, and of those with a shallow or localised carrier.", "Another form of this crystal is 3 meV per atom lower, so this one may be unstable to a distortion that this supercell can't hold."], "on_the_method": {"known_error": "This sort of defect wasn't checked systematically, but donors' levels deeper than 0.1 eV were 0.4 eV from measured ones on average, and anion vacancies' 0.6 eV; formation energies were 0.5 eV off for Schottky and Frenkel pairs, nearly all in halides, and a like calculation of neutral oxygen vacancies was 0.8 eV off."}}, "run_times": {"this_property": ["Our DFT code, r²SCAN single point (8 atoms, 128 k-points): 6 s on 4 vCPUs (AMD EPYC).", "Our DFT code, HSE06 single point with band energies (8 atoms, 75 k-points, bands at 1 k-point): 10 s on 16 vCPUs (AMD EPYC).", "Our DFT code, r²SCAN single point with band energies (8 atoms, 245 k-points, bands at 4 k-points): 4 s on 4 vCPUs (AMD EPYC).", "Our DFT code, r²SCAN DFPT Γ-point phonons, permittivity and Born charges with their ground state (8 atoms, 128 k-points, further k-points of its own for the field's response): 21 s on 4 vCPUs (AMD EPYC).", "pydefect, finite-size charge corrections, 17 runs: 2 to 3 s each on 4 vCPUs (AMD EPYC), summing to 37 s.", "Its runs, timed or not, include those on the perfect crystal, and any on an element, but not those behind its hull of competing phases."]}}